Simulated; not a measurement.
{"material": "amorphous SiO₂/largely crystalline HfO₂ with an oxide layer of 75% Be and 25% Li", "family": "dipole layers between amorphous silica and largely crystalline hafnia", "design": {"dopant": "Li", "codopant": "Be", "share": 75}, "added_cations_1e14_per_cm2": {"Be": 5.44, "Li": 1.81}, "method": "Learned potentials made this structure. NEP89 quenched the two films, and PET-MAD relaxed them, and then, with every mass set to 25 u, melted the middle of the stack at 5000 K, held it at 3200 K for 4.5 ps, cooled it to 1400 K in 9 ps and then to 100 K, and relaxed it. r²SCAN at 500 eV (PAW, Γ point, dipole correction) then relaxed it for up to 12 steps, towards 0.12 eV/Å. Atoms tagged 0 stayed where the potentials put them, and those tagged 2 moved as one body. The undoped stacks' and crystalline oxides' values were calculated beforehand in the DFT code, with the same PAW files. A threshold shift is the vacuum step of a blank, which is the same stack with a layer of HfO₂, less this stack's.", "check_against_measurements": "This method missed its check: for six elements, differences between mean shifts were 0.32 V off, where 0.25 was allowed and predicting no change gives 0.44. That supports a large change's direction, and not its size. The other quantities are unchecked. No measured shift was compared for Be. No measured shift was compared for Li.", "limits": "There is no silicon channel, gate metal or fixed charge, and the layer was put at the interface by hand. The potentials have no explicit long-range electrostatics. PET-MAD's energies favour large dipoles more than r²SCAN's do, so it probably exaggerates differences between layers. The slab's free faces can set its gap. The melt's height is fixed by an assumed volume for each oxide, which the added thickness mostly repeats.", "note": "This is one small glass. Its step scatters from glass to glass by 0.6 to 1.2 V, depending on the layer, so only the mean of many is a prediction. A state's shares are as the DFT code divides it among the atoms, and another division would give other shares.", "zero_of_the_shifts": "The blank only adds HfO₂ to HfO₂, which should shift nothing, yet its vacuum step lies 0.26 ± 0.05 V from that of the stack with no layer, for an unknown cause. So the zero of these shifts is unsure by about that much, and those from the blank were mostly more negative than the measured ones. This layer's mean shift is negative from the blank and positive from the stack with no layer, so the calculation doesn't show which way it moves a threshold.", "threshold_shift_of_all_cells_V": {"mean": -0.21, "standard_error": 0.079, "cells": 128, "mean_from_the_stack_with_no_layer": 0.055}, "r2SCAN": {"vacuum_step_hafnia_less_silica_eV": 0.255, "slab_gap_eV": 3.993, "highest_filled_state_shares": {"O": 0.96, "Si": 0.0, "Hf": 0.04, "Li": 0.0, "Be": 0.0}, "lowest_empty_state_shares": {"O": 0.61, "Si": 0.2, "Hf": 0.14, "Li": 0.03, "Be": 0.02}, "threshold_shift_V": -1.223, "largest_force_left_eV_per_angstrom": 0.102, "dopants": {"Be": {"effective_coordination_number": 3.23, "oxygen_bond_angstrom": 1.597, "share_of_its_oxygens_on_Si": 0.38, "share_of_its_oxygens_on_Hf": 0.56}, "Li": {"effective_coordination_number": 2.7, "oxygen_bond_angstrom": 1.937, "share_of_its_oxygens_on_Si": 1.0, "share_of_its_oxygens_on_Hf": 0.17}}, "Si_O_Si_bridges": 42, "oxygens_on_one_Si": 12, "O_O_bonds": 0}, "structure_from_the_learned_potentials": {"cell_angstrom": [10.5, 10.5, 28.0], "elements": "O O O Si O O Si O O Si Si Si O O Si Si O Si O Si O Si Si Si O O Si O Si O O O Si Si O O Si O O Si O O Si O O O O O O O O O O Si O Si Si O O Si O O O O O O O O Si O O O O Hf Hf O O O O O O O O Hf Hf O O Hf O O O Hf O O O O Hf Hf O O O O Hf O Hf O O O Hf O Hf Hf O O O O O Hf Hf Hf O O O Hf Hf O O Hf O Hf O O O Hf O Hf O O O O Hf O Hf O O Li Be Be O Be Be Li O O O Be O O Be", "tags": "011011110011110001000010000011011101011110111101000011001110011110001010212112212221211212111111112222111222212212111221122122111222221121122211111111111111111", "positions_angstrom": [[9.99, 1.163, 5.567], [6.971, 1.174, 11.109], [2.455, 6.333, 13.045], [6.334, 0.602, 7.357], [10.341, 8.352, 9.505], [4.712, 5.141, 12.396], [4.854, 3.791, 13.265], [0.543, 9.543, 11.684], [8.33, 4.993, 8.06], [7.31, 4.896, 9.324], [0.067, 1.635, 9.416], [4.332, 8.422, 10.129], [8.35, 9.44, 10.853], [0.266, 2.83, 10.56], [10.016, 8.405, 7.948], [2.273, 7.023, 7.177], [2.165, 5.665, 6.279], [8.438, 6.119, 11.891], [5.89, 4.426, 8.643], [10.462, 2.546, 6.356], [2.137, 4.033, 8.349], [7.879, 7.685, 6.134], [1.649, 1.182, 15.273], [8.198, 4.75, 6.443], [9.816, 9.944, 7.447], [5.176, 10.099, 6.805], [4.969, 8.501, 7.027], [7.59, 0.715, 6.339], [6.568, 1.535, 12.617], [7.43, 6.015, 10.533], [8.616, 7.689, 7.572], [1.489, 0.105, 16.512], [9.796, 4.154, 10.482], [9.79, 8.705, 10.97], [2.608, 6.528, 8.702], [8.296, 3.705, 9.993], [9.007, 10.452, 6.122], [1.727, 2.588, 16.026], [2.564, 4.895, 10.831], [7.802, 0.264, 10.095], [5.164, 0.664, 12.889], [3.49, 7.952, 6.583], [3.425, 5.917, 11.836], [9.487, 7.361, 11.77], [9.151, 1.024, 9.742], [7.722, 1.168, 13.704], [8.546, 9.016, 5.37], [9.446, 4.812, 11.922], [6.987, 0.029, 8.722], [0.841, 7.789, 7.226], [8.214, 6.169, 5.6], [1.482, 3.083, 5.996], [4.038, 7.02, 10.854], [5.262, 9.455, 12.735], [6.249, 7.796, 6.289], [5.566, 3.624, 7.244], [1.86, 5.228, 9.402], [7.767, 6.284, 13.33], [1.258, 0.594, 9.632], [2.477, 4.132, 6.764], [10.492, 2.224, 7.939], [6.213, 3.087, 12.692], [5.39, 9.177, 11.121], [2.917, 9.245, 10.166], [0.425, 0.773, 14.252], [5.664, 2.043, 7.557], [4.088, 3.887, 6.616], [4.992, 8.235, 8.616], [1.89, 10.271, 10.897], [6.736, 4.058, 6.196], [0.235, 5.239, 9.65], [9.41, 3.754, 6.013], [3.515, 0.39, 20.616], [7.333, 7.446, 18.026], [2.102, 5.647, 21.101], [0.131, 9.847, 18.399], [2.633, 9.096, 19.038], [8.723, 2.148, 22.58], [8.725, 9.144, 22.582], [4.241, 3.809, 17.481], [0.987, 0.398, 20.816], [6.238, 3.899, 20.816], [0.666, 9.148, 22.628], [8.496, 7.114, 15.0], [10.019, 0.397, 22.208], [7.279, 6.064, 16.205], [3.88, 8.933, 13.333], [2.104, 9.147, 21.101], [6.904, 3.674, 17.077], [8.724, 5.649, 22.583], [10.294, 4.586, 17.422], [8.636, 3.87, 18.354], [1.984, 2.308, 18.928], [8.79, 0.071, 16.546], [7.634, 5.653, 18.943], [2.561, 0.828, 11.87], [3.246, 7.292, 18.446], [8.884, 0.369, 18.528], [8.767, 7.392, 20.623], [3.473, 9.145, 22.574], [8.767, 0.392, 20.625], [0.665, 2.148, 22.629], [2.318, 6.868, 14.95], [6.69, 8.478, 16.092], [2.129, 3.872, 17.605], [6.239, 0.4, 20.815], [3.514, 3.894, 20.618], [0.986, 3.897, 20.813], [4.767, 7.397, 22.202], [1.897, 5.215, 16.021], [7.355, 9.148, 21.108], [2.102, 2.148, 21.1], [7.479, 9.239, 18.925], [5.913, 2.147, 22.629], [6.595, 9.146, 13.569], [3.585, 2.849, 12.983], [7.143, 1.949, 18.95], [4.766, 0.396, 22.201], [10.019, 3.896, 22.207], [0.195, 8.867, 16.59], [5.177, 6.954, 17.848], [0.988, 7.396, 20.815], [6.24, 7.399, 20.817], [5.637, 2.226, 17.688], [4.767, 3.897, 22.202], [5.914, 5.647, 22.63], [4.299, 6.738, 15.474], [7.41, 10.214, 15.187], [5.976, 0.848, 16.186], [7.354, 2.148, 21.107], [3.472, 2.145, 22.571], [3.474, 5.648, 22.572], [0.667, 5.646, 22.627], [10.019, 7.396, 22.207], [1.527, 8.828, 14.625], [5.484, 5.177, 16.391], [3.516, 7.393, 20.616], [3.976, 0.88, 17.651], [10.366, 6.429, 15.165], [8.764, 3.896, 20.625], [7.354, 5.648, 21.109], [5.913, 9.149, 22.629], [2.127, 0.401, 18.404], [2.341, 5.584, 18.845], [5.114, 4.127, 14.811], [2.335, 2.835, 11.53], [3.52, 1.278, 13.064], [0.33, 5.41, 16.239], [3.033, 0.708, 14.522], [5.103, 8.086, 15.892], [0.307, 9.668, 14.002], [9.484, 1.75, 13.688], [9.644, 2.17, 18.431], [4.116, 9.273, 15.909], [1.805, 7.689, 16.97], [3.169, 9.573, 14.579], [9.111, 7.728, 17.091], [9.416, 9.009, 14.621], [4.571, 0.112, 16.448]]}, "structure_after_r2SCAN": {"cell_angstrom": [10.5, 10.5, 28.0], "elements": "O O O Si O O Si O O Si Si Si O O Si Si O Si O Si O Si Si Si O O Si O Si O O O Si Si O O Si O O Si O O Si O O O O O O O O O O Si O Si Si O O Si O O O O O O O O Si O O O O Hf Hf O O O O O O O O Hf Hf O O Hf O O O Hf O O O O Hf Hf O O O O Hf O Hf O O O Hf O Hf Hf O O O O O Hf Hf Hf O O O Hf Hf O O Hf O Hf O O O Hf O Hf O O O O Hf O Hf O O Li Be Be O Be Be Li O O O Be O O Be", "tags": "011011110011110001000010000011011101011110111101000011001110011110001010212112212221211212111111112222111222212212111221122122111222221121122211111111111111111", "positions_angstrom": [[9.99, 1.163, 5.567], [6.936, 1.172, 11.094], [2.358, 6.35, 12.95], [6.334, 0.602, 7.357], [10.318, 8.313, 9.502], [4.665, 5.163, 12.392], [4.789, 3.79, 13.221], [0.516, 9.526, 11.65], [8.33, 4.993, 8.06], [7.31, 4.896, 9.324], [0.046, 1.632, 9.414], [4.29, 8.424, 10.1], [8.337, 9.437, 10.833], [0.269, 2.838, 10.535], [10.016, 8.405, 7.948], [2.273, 7.023, 7.177], [2.165, 5.665, 6.279], [8.411, 6.109, 11.873], [5.89, 4.426, 8.643], [10.462, 2.546, 6.356], [2.137, 4.033, 8.349], [7.879, 7.685, 6.134], [1.518, 1.151, 15.165], [8.198, 4.75, 6.443], [9.816, 9.944, 7.447], [5.176, 10.099, 6.805], [4.969, 8.501, 7.027], [7.59, 0.715, 6.339], [6.496, 1.546, 12.587], [7.429, 6.025, 10.502], [8.616, 7.689, 7.572], [1.343, 0.082, 16.402], [9.794, 4.16, 10.468], [9.764, 8.685, 10.962], [2.608, 6.528, 8.702], [8.292, 3.705, 9.987], [9.007, 10.452, 6.122], [1.56, 2.577, 15.872], [2.567, 4.881, 10.801], [7.787, 0.267, 10.099], [5.091, 0.681, 12.844], [3.49, 7.952, 6.583], [3.391, 5.931, 11.807], [9.451, 7.359, 11.783], [9.124, 1.048, 9.742], [7.62, 1.177, 13.69], [8.546, 9.016, 5.37], [9.444, 4.822, 11.901], [6.987, 0.029, 8.722], [0.841, 7.789, 7.226], [8.214, 6.169, 5.6], [1.482, 3.083, 5.996], [4.038, 7.024, 10.833], [5.174, 9.478, 12.653], [6.249, 7.796, 6.289], [5.566, 3.624, 7.244], [1.852, 5.23, 9.394], [7.664, 6.221, 13.266], [1.209, 0.558, 9.588], [2.477, 4.132, 6.764], [10.492, 2.224, 7.939], [6.148, 3.099, 12.632], [5.33, 9.245, 11.038], [2.854, 9.208, 10.103], [0.304, 0.738, 14.139], [5.664, 2.043, 7.557], [4.088, 3.887, 6.616], [4.992, 8.235, 8.616], [1.852, 10.247, 10.856], [6.736, 4.058, 6.196], [0.226, 5.248, 9.63], [9.41, 3.754, 6.013], [3.283, 0.335, 20.47], [7.167, 7.406, 17.938], [1.87, 5.592, 20.955], [-0.037, 9.821, 18.284], [2.43, 9.027, 18.898], [8.491, 2.093, 22.435], [8.493, 9.089, 22.436], [4.086, 3.764, 17.376], [0.755, 0.342, 20.67], [6.006, 3.843, 20.67], [0.433, 9.093, 22.482], [8.363, 7.078, 14.939], [9.787, 0.341, 22.062], [7.145, 6.022, 16.124], [3.775, 8.954, 13.193], [1.871, 9.092, 20.955], [6.763, 3.617, 16.951], [8.492, 5.593, 22.437], [10.122, 4.547, 17.292], [8.468, 3.841, 18.228], [1.784, 2.26, 18.783], [8.675, 0.04, 16.418], [7.416, 5.59, 18.81], [2.532, 0.829, 11.788], [3.07, 7.242, 18.331], [8.706, 0.327, 18.406], [8.534, 7.336, 20.478], [3.241, 9.089, 22.428], [8.535, 0.337, 20.479], [0.432, 2.093, 22.483], [2.16, 6.835, 14.872], [6.528, 8.426, 15.966], [1.983, 3.827, 17.492], [6.007, 0.344, 20.67], [3.282, 3.839, 20.472], [0.754, 3.842, 20.667], [4.534, 7.342, 22.057], [1.755, 5.173, 15.91], [7.123, 9.093, 20.963], [1.869, 2.093, 20.954], [7.275, 9.212, 18.783], [5.68, 2.092, 22.483], [6.511, 9.122, 13.451], [3.523, 2.852, 12.918], [6.933, 1.87, 18.811], [4.534, 0.341, 22.055], [9.787, 3.841, 22.061], [0.036, 8.854, 16.495], [5.016, 6.888, 17.768], [0.756, 7.341, 20.669], [6.008, 7.343, 20.672], [5.48, 2.172, 17.519], [4.534, 3.841, 22.056], [5.681, 5.591, 22.484], [4.152, 6.693, 15.38], [7.284, 10.156, 15.095], [5.824, 0.783, 16.042], [7.121, 2.093, 20.962], [3.24, 2.09, 22.425], [3.241, 5.593, 22.427], [0.434, 5.591, 22.482], [9.787, 7.341, 22.061], [1.411, 8.802, 14.496], [5.347, 5.152, 16.353], [3.284, 7.337, 20.47], [3.818, 0.835, 17.505], [10.227, 6.385, 15.062], [8.532, 3.84, 20.479], [7.122, 5.592, 20.964], [5.681, 9.094, 22.483], [1.987, 0.354, 18.299], [2.142, 5.543, 18.704], [5.021, 4.08, 14.772], [2.283, 2.833, 11.497], [3.449, 1.281, 13.007], [0.192, 5.367, 16.13], [2.917, 0.688, 14.434], [4.955, 8.046, 15.734], [0.182, 9.639, 13.902], [9.34, 1.834, 13.941], [9.436, 2.129, 18.296], [3.971, 9.23, 15.77], [1.644, 7.648, 16.844], [3.032, 9.54, 14.45], [8.945, 7.721, 16.982], [9.29, 8.974, 14.516], [4.42, 0.07, 16.307]]}, "run_times": ["melt and quench of 2 cells with the learned potential PET-MAD, 64 runs (159 atoms): 2,230 to 5,603 s each on 4 vCPUs (AMD EPYC, Intel Xeon).", "r²SCAN relaxation, 128 runs (159 atoms): 107 to 1,411 s each on 16 vCPUs (AMD EPYC, Intel Xeon).", "HSE06 single point, 4 runs (159 atoms): 487 to 757 s each on 16 vCPUs (AMD EPYC, Intel Xeon)."]}